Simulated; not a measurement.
{"formula": "LaNiO3", "space_group": "Pm-3m", "property": "electric field gradients and quadrupole couplings", "method": {"name": "r²SCAN+U (U = 2.4 eV on Ni)", "program": "dft", "known_error": "In our tests on 74 crystals, none a known magnet or with a U, 83 quadrupole couplings lay typically 10% from the measured ones, but small ones can be far off, and in four salts with nearly degenerate d orbitals Fe's Mössbauer splittings were mostly 1.6 to 3 times too large."}, "notes": ["The gradients are for atoms at rest. Vzz is the tensor's principal value of largest size. A coupling is the size of eQVzz/h, for the isotope's tabulated quadrupole moment Q (Stone, IAEA, INDC(NDS)-0833, 2021).", "The gradients are those of the magnetic state, whose order, uneven filling of the orbitals or slight distortion can give a site a gradient or an asymmetry that the structure's symmetry forbids. Where it makes a site's atoms differ, the largest is given. An NQR line leaves out the hyperfine field of that order, which would split it.", "The remaining notes are on the crystal's structure and ground state.", "r²SCAN+U can choose the wrong magnetic order, or give one to a crystal that really has none."], "caution": "The crystal's structure or ground state is in some doubt; see the notes after the results.", "structure": {"cell": {"a": 3.83}, "sites": [["La", "1a", 0, 0, 0], ["Ni", "1b", 0.5, 0.5, 0.5], ["O", "3c", 0, 0.5, 0.5]], "relaxed_in": "r²SCAN+U (U = 2.4 eV on Ni)", "starting_structure": "a calculated one from the Open Quantum Materials Database"}, "values": {"sites": {"La": {"Vzz_1e21_V_per_m2": 0.0}, "Ni": {"Vzz_1e21_V_per_m2": 0.0}, "O": {"Vzz_1e21_V_per_m2": 11.5, "asymmetry": 0.0, "Vzz_axis": "along ⟨100⟩ (towards a neighbouring Ni)", "isotope": "17O", "quadrupole_coupling_size_MHz": 7.11, "highest_NQR_line_MHz": 2.13}}}, "ground_state": {"method": "r²SCAN+U", "program": "dft", "energy_above_hull_meV_per_atom": 21, "magnetic_order": "ferromagnetic"}, "notes_on_the_results": {"notes": ["Among the atoms of O, Vzz lies along 3 different directions.", "By Löwdin's projections, O's p orbital along the axis of Vzz holds 1.51 electrons, and the two across it 1.75 each on average. These counts move charge from anions to cations, so they compare only between sites with like neighbours, and to about 0.03 electron. In our tests such counts followed large changes of a gradient, but not always those of about 10%.", "The remaining notes are on the crystal's structure and ground state.", "The crystal lies 21 meV per atom above another structure of this formula, a measured one (COD 1000308) in space group R-3c.", "The Ni ions lie on a symmetry axis and, by a rough count from the net moment, may have their d level partly filled, and no run started from a Jahn–Teller distortion that alternates from ion to ion. So r²SCAN+U could have missed a gap that needs such a distortion, or an order of the orbitals or charges.", "The electrons with a U may settle in several states, and this is the lowest that a search found in this cell.", "The crystal comes out as a metal with its U, which suits insulators: a U favours moments, and an order of charges or orbitals that would open a gap can be missed."]}, "run_times": {"this_property": ["r²SCAN+U single point with electric field gradients, 2 runs (5 atoms, spin-polarised): 31 s (3,456 k-points) and 46 s (6,750 k-points) on 4 vCPUs (AMD EPYC).", "r²SCAN+U single point (5 atoms, 1,458 k-points, spin-polarised): 16 s on 4 vCPUs (AMD EPYC).", "Together these used 6.2 vCPU-minutes."]}}